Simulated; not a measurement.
{"formula": "MgV4O10", "space_group": "P-1", "property": "effective masses", "method": {"name": "r²SCAN+U without spin–orbit coupling or phonons, as the bare bands' conductivity masses, averaged over each edge's carriers at 300 K", "program": "The DFT code and BoltzTraP2 26.3.1"}, "notes": ["A carrier's mass is the harmonic mean over directions.", "The distance to the next band is the least at one k-point, among the states within 0.1 eV of the edge.", "A density-of-states mass is that of one band with both spins which would hold as many carriers.", "The moments are held in their order, which a real crystal may have lost at 300 K. Another order, even of nearly the same energy, can halve or double a heavy mass.", "Values are capped at 50 mₑ. A heavier mass is only rough, and the interpolation's noise can make it far too light.", "These masses can depend strongly on the U, and with the same U two codes differed by a quarter in one of our tests. Real carriers in such a crystal may hop as small polarons, which are left out.", "Coordinates of k are in the reciprocal axes of the conventional cell.", "The remaining notes are on the crystal's structure and ground state.", "r²SCAN+U can choose the wrong magnetic order, or give one to a crystal that really has none.", "A U can give moments to a compound with one d electron that really has none, as it does the metal SrVO₃, and VO₂, whose ions really pair."], "caution": "Some of these results are doubtful; see the notes after them.", "structure": {"cell": {"a": 4.971, "b": 6.514, "c": 6.553, "alpha": 79.54, "beta": 91.04, "gamma": 89.53}, "sites": [["Mg", "1a", 0, 0, 0], ["V", "2i", 0.422, 0.6943, 0.8363], ["V", "2i", 0.4422, 0.1993, 0.7034], ["O", "2i", 0.1085, 0.743, 0.8721], ["O", "2i", 0.1184, 0.161, 0.7216], ["O", "2i", 0.3962, 0.0352, 0.1776], ["O", "2i", 0.471, 0.7198, 0.5456], ["O", "2i", 0.4904, 0.3952, 0.8625]], "relaxed_in": "r²SCAN+U (U = 1 eV on V)", "starting_structure": "a calculated one from the Materials Project"}, "values": {"electron_mass_mₑ": 3.7, "electron_masses_by_direction_mₑ": {"at 19° from c": 1.6, "at 19° from the normal to the ac plane": 7.5, "at 5° from the normal to the bc plane": 21}, "electron_density_of_states_mass_mₑ": 4.6, "effective_density_of_conduction_states_at_300_K_per_cm3": 2.5e+20, "conduction_bottom_at": "zone-boundary point k = (0.5, 0, −0.5)", "distance_to_the_next_conduction_band_of_its_spin_eV": 0.03, "distance_to_the_conduction_bottom_of_the_other_spin_eV": 0.13, "hole_mass_mₑ": 4.2, "hole_masses_by_direction_mₑ": {"at 11° from c": 2.3, "at 11° from the normal to the ac plane": 3.6, "along a": "over 50"}, "hole_density_of_states_mass_mₑ": 3.9, "effective_density_of_valence_states_at_300_K_per_cm3": 1.9e+20, "valence_top_at": "zone-boundary point k = (0.5, 0, 0)", "distance_to_the_next_valence_band_of_its_spin_eV": 0.07, "distance_to_the_valence_top_of_the_other_spin_eV": 1.55}, "ground_state": {"method": "r²SCAN+U", "program": "dft", "energy_above_hull_meV_per_atom": 74, "magnetic_order": "ferromagnetic", "kind_of_order_is_decided_in_this_method": false}, "notes_on_the_results": {"notes": ["Holes, whose edge lies at the zone-boundary point k = (0.5, 0, 0): 2.29 mₑ at 11° from c, 3.57 at 11° from the normal to the ac plane and 180 along a, with a harmonic mean of 4.15. Their density-of-states mass, that of one band with both spins which would hold as many carriers as all their valleys do, is 3.87 mₑ. At the edge's own wavevector, the next band of its spin lies 0.16 eV lower. Among the states within 0.1 eV of the edge, that vertical distance falls to about 0.07 eV. The other spin's edge lies about 1.55 eV lower.", "The gap of these bands, 1.68 eV, is well under HSE06's, 3.07, but HSE06 can overstate the gaps of such compounds, so either may be the nearer.", "The remaining notes are on the crystal's structure and ground state.", "Another structure of this formula, one from the Materials Project in space group P-1 too but with its atoms arranged differently, lies 54 meV per atom below the crystal.", "The magnetic order is undecided, since the lowest states are too close to rank with confidence.", "The gap depends on the order: in r²SCAN+U and on the same k-points, another state, with opposed spins and no net moment, has a gap that is 0.17 eV wider."], "on_the_method": {"known_error": "We have no test on magnets or on bands as narrow as its electrons' and holes', whose masses depend strongly on the functional and the U, and whose real carriers often hop as small polarons."}}, "run_times": {"this_property": ["r²SCAN+U single point with band energies, 6 runs (15 atoms, 192 k-points, spin-polarised): from 17 s (bands at 1 k-point) to 42 s (bands at 320 k-points) on 16 vCPUs (AMD EPYC), summing to 3.2 min.", "BoltzTraP2, band interpolation and Boltzmann transport (15 atoms, 7 bands, 654 irreducible k-points): 11 s on 4 vCPUs (AMD EPYC).", "Together these used 52 vCPU-minutes."]}}